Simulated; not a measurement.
{"formula": "La4ZnC", "space_group": "C2/c", "property": "Bader charges", "method": {"name": "r²SCAN, with Bader's analysis of the density", "program": "our DFT code", "known_error": "In our tests on over 100 crystals, our DFT code's and VASP's mean charges of an element differed by 0.01 e in the median, and by about 0.3 e at most, in perchlorates, where our DFT code's match a calculation with all the electrons."}, "notes": ["Sites are numbered by element in the order of the structure's list, and are given only where an element's atoms differ by 0.05 e or more.", "A Bader charge is not an oxidation state: in a salt it's usually smaller, and in an alloy it also counts how the atoms share the space.", "Our own script averages the atoms' charges, and gives any maximum of the density on a bond between two like atoms of a non-metal or metalloid to those atoms.", "Electrons between the atoms, as in an electride, count as an atom's unless the density has a maximum there."], "caution": "The crystal's structure or ground state is in some doubt; see the notes after the results.", "values": {"mean_charges_e": {"La": 0.88, "Zn": -1.53, "C": -1.98}, "charges_of_unlike_sites_e": {"La1": 0.7, "La2": 1.05}, "mean_basin_volumes_Å3": {"La": 31.1, "Zn": 35.8, "C": 18.5}}, "structure": {"cell": {"a": 8.544, "b": 15.009, "c": 6.411, "beta": 119.65}, "sites": [["La", "8f", 0.1389, 0.2009, 0.1347], ["La", "8f", 0.2253, 0.0462, 0.6828], ["Zn", "4e", 0, 0.6198, 0.25], ["C", "4e", 0, 0.0773, 0.25]], "relaxed_in": "r²SCAN", "starting_structure": "a calculated one from the Alexandria database"}, "ground_state": {"method": "r²SCAN", "program": "our DFT code", "energy_above_hull_meV_per_atom": 95, "magnetic_order": "ferromagnetic"}, "notes_on_the_results": {"notes": ["The remaining notes are on the crystal's structure and ground state.", "DFT often gives a metal weak moments that the real one lacks, so this one's may not be real."]}, "run_times": {"this_property": ["Our DFT code, r²SCAN single point with Bader charges, 2 runs (12 atoms, 288 k-points, spin-polarised): 1.7 to 8.6 min each on 16 vCPUs (Intel Xeon)."]}}